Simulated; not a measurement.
{"formula": "CaNp(PO4)2", "space_group": "C2", "property": "orbital make-up of the electronic states", "method": {"name": "r²SCAN+U (U = 1 eV on Np), with Löwdin's projections of the states", "program": "dft", "known_error": "We haven't tested it with a U on an f shell, and without a U another choice of orbitals often changes a share by 10 to 60% of itself, and typically moves a centre by 0.1 eV, or by 0.3 for an early metal's d and 0.7 for a metal's p."}, "notes": ["The DFT code projects the states on free atoms' orbitals, made orthogonal by Löwdin's method, and our own script averages over energy, so counts and shares are approximate.", "A shell's centre is the mean energy of the middle 80% of its filled states, over all its element's atoms, and its marks are the means around their 10% and 90% points. Its count includes its share of the bonds, so a formally empty shell has one too.", "What a shell has below the lowest energy that is counted, as in the 2s bands of N, O and F, is left out, so its count can be short.", "Energies are from the valence-band top, and states are counted down to −12 eV. A shell may have gaps between its marks, so its centre is a mean and needn't be a level. Weight in a distant band can pull a mark far out, and the centre too.", "The U lowers the filled states of the shell that it acts on and raises the empty ones, so these figures depend on its size.", "In reality the 5f states of Np are much changed by spin–orbit coupling and by correlation, which are left out, so their figures are only a rough guide.", "The shares of the highest filled and the lowest empty state are means over any states that are degenerate with them. Those within 0.3 eV can differ, since a flatter band nearby can outweigh that state.", "The rest of the states lies in shells that aren't named, such as most elements' outer s, or in no orbital, as between the atoms. Most metals' empty p shells aren't projected on, so their neighbours' counts and shares take in part of that weight.", "The empty d shell of Ca is projected on for the shares, and not for the counts.", "The d shells of Ca and Np are wide enough to take in part of the neighbours' states, so their weight in the filled states can be too high.", "The remaining notes are on the crystal's structure and ground state.", "The ground state's moments on neptunium are the spins alone, without the orbital moments that spin–orbit coupling brings. The real moments on neptunium, and their order, may be quite different, or they may vanish.", "r²SCAN+U can choose the wrong magnetic order, or give one to a crystal that really has none."], "caution": "The crystal's structure or ground state is in some doubt; see the notes after the results.", "structure": {"cell": {"a": 7.603, "b": 5.118, "c": 7.871, "beta": 90.07}, "sites": [["Ca", "2a", 0, 0, 0], ["Np", "2b", 0, 0.981, 0.5], ["P", "4c", 0.1161, 0.4339, 0.7477], ["O", "4c", 0.0421, 0.2431, 0.2646], ["O", "4c", 0.0564, 0.7218, 0.7329], ["O", "4c", 0.211, 0.3778, 0.9114], ["O", "4c", 0.2189, 0.3632, 0.5817]], "relaxed_in": "r²SCAN+U (U = 1 eV on Np)", "starting_structure": "a calculated one from the Open Quantum Materials Database"}, "values": {"filled_shells": {"Np 6d": {"electrons_per_atom": 1.3, "centre_eV": -4.36, "lower_mark_eV": -7.0, "upper_mark_eV": -1.7}, "Np 5f": {"electrons_per_atom": 3.6, "centre_eV": -0.82, "lower_mark_eV": -3.3, "upper_mark_eV": -0.1}, "P 3p": {"electrons_per_atom": 1.0, "centre_eV": -5.27, "lower_mark_eV": -6.1, "upper_mark_eV": -3.1}, "O 2p": {"electrons_per_atom": 5.0, "centre_eV": -3.0, "lower_mark_eV": -6.1, "upper_mark_eV": -0.9}}, "shares_within_0.3_eV_of_the_valence_band_top_percent": {"Np 5f": 65, "O 2p": 32, "Np 6d": 1, "the rest": 1}, "shares_within_0.3_eV_of_the_conduction_band_bottom_percent": {"Np 5f": 92, "O 2p": 6, "the rest": 1}, "shares_of_the_highest_filled_state_percent": {"Np 5f": 54, "O 2p": 43, "Np 6d": 1, "Ca 3d": 1, "the rest": 1}, "shares_of_the_lowest_empty_state_percent": {"Np 5f": 92, "O 2p": 6, "P 3p": 1, "the rest": 1}, "other_spins_edge_below_the_valence_band_top_eV": 0.39, "other_spins_edge_above_the_conduction_band_bottom_eV": 0.92, "top_and_bottom_have_opposite_spins": false}, "ground_state": {"method": "r²SCAN+U", "program": "dft", "energy_above_hull_meV_per_atom": 36, "magnetic_order": "ferromagnetic", "kind_of_order_is_decided_in_this_method": false}, "notes_on_the_results": {"notes": ["The remaining notes are on the crystal's structure and ground state.", "The crystal lies 36 meV per atom above another structure of this formula, one from the Materials Project in space group P-1.", "The magnetic order is undecided, since the lowest states are too close to rank with confidence.", "The electrons with a U may settle in several states, and this is the lowest that a search found in this cell."]}, "run_times": {"this_property": ["r²SCAN+U single point with density of states, 2 runs (12 atoms, 144 k-points, 1,183-point k-mesh for the density of states, spin-polarised): 53 to 59 s each on 16 vCPUs (AMD EPYC).", "Of these, the runs added for the analysis of the shells (methods run: r²SCAN+U) used 16 vCPU-minutes.", "Of these, the runs added for the analysis of the band edges (methods run: r²SCAN+U) used 14 vCPU-minutes.", "A calculation may also rest on runs that weren't added for it."]}}